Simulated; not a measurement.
{"material": "ScGa₃ on AlN(10-10)", "family": "contacts to nitride semiconductors", "design": {"semiconductor": "AlN", "face": "(10-10)", "contact": "ScGa3"}, "name": "ScGa₃ on AlN(10-10)", "semiconductor": "AlN", "semiconductor_face": "(10-10)", "contact": "ScGa3", "contact_structure": "relaxed from COD 1523115", "contact_space_group": "Pm-3m", "spin": "none, so any magnetic order is left out", "terminating_element": null, "segregated_element": null, "method": "Periodic cells of alternating semiconductor and contact, each with two interfaces and its own orientation of the contact, which takes the strain. The learned potential PET-MAD chose each cell's endings and arrangement. Our DFT code then relaxed all but the semiconductor's middle in r²SCAN (PAW, 480 eV). A barrier joins r²SCAN's Fermi level to the bulk's HSE06 band edges through the electrostatic potential in that middle, with spin–orbit coupling in the valence edge. It and the interface energy are means of the cell's two interfaces. The interface energy is against the bulk semiconductor and the strained contact, whose strain energy is the learned potential's, at the chemical potentials given, which are in the middle of any range that is left free, and against the pure element for any added atoms. That with no reservoir has each cell at the potentials that favour it least, of those that the two crystals allow. A relaxation has settled once its forces are under 0.12 eV/Å and the next step promises under 0.03 eV, or once they are under 0.35 eV/Å and two steps have gained under 0.03 eV.", "check_against_measurements": {"summary": "This method failed its comparison with measurements on such contacts. Against published electron barriers of 13 contacts on GaN and AlN, it was 1.16 eV off (root mean square), though studies of n-type and p-type layers differ by more than that among themselves. Within one study, the difference between two contacts was 1.00 eV off, which is worse than the 0.42 eV of predicting none. AlGaN₂, BN, most compounds and interface energies are unchecked. That comparison came before the search was made to favour stoichiometric faces, and a rerun of most of its cases was still worse than predicting none. The calculated gaps of GaN and AlN are 3.15 and 5.61 eV, against a measured 3.43 (Liu et al., MRS Proceedings) and 6.02 (Physical Review B 82, 075208, 2010). So these values are this method's, and aren't known to be a real contact's.", "properties": {}}, "notes": ["with one cell, the barrier is that of the arrangement found, and another search could give a different one", "every interface is clean and at 0 K; the search lets the outer 3 to 4 Å of each crystal mix, which for a reactive metal can take up most or all of the contact, as that may be only 11 Å thick", "the search is short and can miss the lowest arrangement, and the barriers have no image lowering or band bending", "the k-mesh is shifted to leave out the zone's centre, so states at a band's very edge aren't sampled; a negative barrier means that the Fermi level lies in the band, and its size is rough", "VASP supplied the band edges' small steps from the k-mesh to the true extrema, and the spin–orbit shift", "in choosing the cells, any more or less N than a stoichiometric face has was priced at whichever end of the semiconductor's range of chemical potentials favours it least"], "electron_barrier_eV": 2.62, "hole_barrier_eV": 2.99, "hse06_band_gap_eV": 5.61, "interface_energy_J_per_m2": 1.55, "interface_energy_with_no_reservoir_J_per_m2": 2.15, "values_are": "means over the cells", "cells_without_a_result": 0, "barrier_standard_error_eV": 0.27, "barrier_standard_error_is": "from the 0.27 eV by which such a contact's cells usually scatter", "chemical_potentials_against_the_elements_eV": {"Al": -1.63, "N": -1.63, "Sc": -1.04, "Ga": -0.35}, "cells": [{"contact_face": "(110)", "contact_strains_percent": [5.8, -6.6], "area_angstrom2": 46.3, "formula": "Al54Ga26N54Sc12", "electron_barrier_eV": 2.62, "hole_barrier_eV": 2.99, "interface_energy_J_per_m2": 1.55, "rough_electron_barriers_at_the_semiconductors_upper_and_lower_faces_from_the_field_in_its_middle_eV": [2.68, 2.55], "k_mesh": [6, 4, 1], "largest_force_eV_per_angstrom": 0.105, "relaxation_settled": true, "thickest_mixed_layer_angstrom": 0.0, "contact_atoms": 38, "contact_atoms_over_3.6_angstrom_from_the_semiconductors": 26, "structure_from_the_learned_potential": {"lattice_angstrom": [[3.106, 4.974, 0.0], [-6.212, 4.974, 0.0], [-1.236, 2.424, 39.364]], "species": ["Ga", "Sc", "Sc", "Ga", "Ga", "Ga", "Ga", "Ga", "Ga", "Ga", "Sc", "Sc", "Sc", "N", "Al", "N", "N", "Al", "Al", "N", "N", "Al", "Al", "Al", "N", "N", "N", "N", "Al", "Al", "Al", "N", "N", "N", "Al", "Al", "Al", "Al", "N", "Al", "N", "Al", "N", "Al", "N", "Al", "N", "Al", "N", "Al", "N", "Al", "N", "Al", "N", "Al", "N", "Al", "N", "Al", "N", "Al", "N", "Al", "N", "Al", "N", "Al", "N", "Al", "N", "Al", "N", "Al", "N", "Al", "N", "Al", "N", "Al", "N", "Al", "N", "Al", "N", "Al", "N", "Al", "N", "Al", "N", "Al", "N", "Al", "N", "Al", "N", "Al", "Al", "Al", "N", "N", "N", "Al", "Al", "N", "N", "Al", "N", "N", "Al", "Al", "N", "Al", "N", "Al", "N", "Al", "N", "Al", "N", "Sc", "Sc", "Sc", "Ga", "Ga", "Ga", "Ga", "Ga", "Ga", "Ga", "Sc", "Sc", "Ga", "Ga", "Ga", "Ga", "Ga", "Sc", "Sc", "Ga", "Ga", "Ga", "Ga", "Ga", "Ga"], "cartesian_positions_angstrom": [[-0.03, 6.484, -16.822], [-4.761, 6.626, -16.704], [-1.692, 4.114, -16.672], [1.316, 4.175, -15.619], [-2.202, 6.792, -15.591], [-4.344, 4.117, -15.498], [-1.026, 1.678, -15.464], [-2.229, 5.146, -13.789], [-5.081, 5.628, -13.686], [1.5, 5.378, -13.377], [-0.193, 7.549, -13.345], [-0.189, 3.088, -13.272], [-3.31, 7.875, -13.292], [-3.13, 3.045, -11.263], [-3.1, 4.948, -11.245], [-0.015, 3.134, -11.191], [-3.114, 8.059, -11.218], [-3.103, 9.944, -11.163], [0.03, 5.014, -11.123], [-1.566, 5.572, -10.331], [-4.641, 5.569, -10.343], [-1.564, 2.515, -10.317], [-1.571, 7.466, -10.325], [-4.669, 7.47, -10.326], [1.58, 5.596, -10.268], [-1.554, 8.054, -8.541], [-1.561, 3.09, -8.533], [1.551, 3.077, -8.535], [-1.558, 4.98, -8.498], [-4.653, 4.976, -8.505], [1.56, 4.973, -8.474], [0.008, 0.597, -7.622], [-0.003, 5.573, -7.625], [-3.107, 5.574, -7.63], [-3.107, 7.47, -7.62], [-0.004, 2.497, -7.62], [-0.002, 7.472, -7.619], [-3.106, 4.987, -5.819], [-3.107, 3.088, -5.837], [0.003, 0.012, -5.815], [-3.106, 8.061, -5.838], [-0.001, 4.985, -5.816], [-0.0, 3.088, -5.838], [-1.553, 7.475, -4.931], [-1.553, 5.576, -4.931], [1.553, 2.501, -4.931], [-4.659, 5.576, -4.931], [-1.553, 2.501, -4.931], [1.553, 5.576, -4.931], [-1.553, 4.988, -3.138], [-1.553, 3.089, -3.138], [-4.659, 4.988, -3.138], [-1.553, 8.062, -3.138], [1.553, 4.988, -3.138], [1.553, 3.089, -3.138], [-3.106, 2.501, -2.242], [0.0, 5.576, -2.242], [-3.106, 7.475, -2.242], [-3.106, 5.576, -2.242], [0.0, 2.501, -2.242], [0.0, 0.602, -2.242], [0.0, 4.988, -0.448], [0.0, 3.089, -0.448], [-3.106, 4.988, -0.448], [-3.106, 3.089, -0.448], [0.0, 0.014, -0.448], [-3.106, 8.062, -0.448], [-1.553, 2.501, 0.448], [1.553, 5.576, 0.448], [-1.553, 7.475, 0.448], [-1.553, 5.576, 0.448], [1.553, 2.501, 0.448], [-4.659, 5.576, 0.448], [1.553, 4.988, 2.242], [1.553, 3.089, 2.242], [-1.553, 4.988, 2.242], [-1.553, 3.089, 2.242], [-4.659, 4.988, 2.242], [-1.553, 8.062, 2.242], [0.0, 2.501, 3.138], [0.0, 0.602, 3.138], [-3.106, 2.501, 3.138], [0.0, 5.576, 3.138], [-3.106, 7.475, 3.138], [-3.106, 5.576, 3.138], [0.0, 0.014, 4.931], [-3.106, 8.062, 4.931], [0.0, 4.988, 4.931], [0.0, 3.089, 4.931], [-3.106, 4.988, 4.931], [-3.106, 3.089, 4.931], [1.552, 2.501, 5.819], [-4.66, 5.577, 5.837], [-1.55, 2.5, 5.818], [1.553, 5.576, 5.838], [-1.554, 7.473, 5.815], [-1.553, 5.575, 5.838], [-4.661, 4.987, 7.618], [1.556, 4.986, 7.62], [-1.554, 4.984, 7.62], [-1.553, 8.061, 7.621], [-1.545, 3.086, 7.627], [1.552, 3.089, 7.63], [0.004, 7.461, 8.48], [-3.106, 7.468, 8.492], [-3.112, 5.577, 8.529], [0.004, 5.565, 8.532], [0.005, 2.494, 8.51], [0.001, 0.6, 8.543], [-3.093, 3.104, 10.277], [-3.113, 4.996, 10.313], [0.004, 4.988, 10.321], [-3.106, 8.073, 10.308], [-3.113, 9.966, 10.331], [0.012, 3.088, 10.352], [-1.542, 7.491, 11.148], [-1.557, 5.602, 11.173], [-1.56, 2.485, 11.185], [1.551, 5.568, 11.237], [-4.638, 7.469, 11.224], [-4.669, 5.57, 11.253], [-1.615, 5.421, 13.239], [-4.751, 5.31, 13.338], [1.451, 5.367, 13.331], [-3.142, 2.925, 13.372], [-3.348, 7.722, 13.681], [-0.119, 2.917, 13.793], [-2.208, 3.932, 15.507], [-0.416, 6.609, 15.496], [-3.384, 9.248, 15.571], [-0.998, 1.627, 16.292], [-2.983, 6.496, 16.607], [0.27, 4.176, 16.745], [-4.388, 3.967, 16.806], [-0.591, 6.609, 18.154], [2.563, 3.946, 18.222], [-2.076, 4.174, 18.274], [0.944, 1.574, 18.125], [-4.438, 4.095, 19.688], [-1.371, 1.515, 19.559], [-2.897, 6.562, 19.739], [0.247, 3.951, 19.716], [-2.087, 3.972, 21.147], [0.876, 1.564, 21.188], [-0.509, 6.54, 21.178], [2.553, 4.121, 21.165]]}, "structure_relaxed_in_r2scan": {"lattice_angstrom": [[3.106, 4.974, 0.0], [-6.212, 4.974, 0.0], [-1.252, 2.411, 39.277]], "species": ["Ga", "Sc", "Sc", "Ga", "Ga", "Ga", "Ga", "Ga", "Ga", "Ga", "Sc", "Sc", "Sc", "N", "Al", "N", "N", "Al", "Al", "N", "N", "Al", "Al", "Al", "N", "N", "N", "N", "Al", "Al", "Al", "N", "N", "N", "Al", "Al", "Al", "Al", "N", "Al", "N", "Al", "N", "Al", "N", "Al", "N", "Al", "N", "Al", "N", "Al", "N", "Al", "N", "Al", "N", "Al", "N", "Al", "N", "Al", "N", "Al", "N", "Al", "N", "Al", "N", "Al", "N", "Al", "N", "Al", "N", "Al", "N", "Al", "N", "Al", "N", "Al", "N", "Al", "N", "Al", "N", "Al", "N", "Al", "N", "Al", "N", "Al", "N", "Al", "N", "Al", "Al", "Al", "N", "N", "N", "Al", "Al", "N", "N", "Al", "N", "N", "Al", "Al", "N", "Al", "N", "Al", "N", "Al", "N", "Al", "N", "Sc", "Sc", "Sc", "Ga", "Ga", "Ga", "Ga", "Ga", "Ga", "Ga", "Sc", "Sc", "Ga", "Ga", "Ga", "Ga", "Ga", "Sc", "Sc", "Ga", "Ga", "Ga", "Ga", "Ga", "Ga"], "cartesian_positions_angstrom": [[-0.018, 6.542, -16.739], [-4.738, 6.622, -16.694], [-1.636, 4.131, -16.615], [1.34, 4.179, -15.643], [-2.237, 6.803, -15.569], [-4.305, 4.093, -15.488], [-0.967, 1.68, -15.44], [-2.232, 5.126, -13.807], [-5.079, 5.688, -13.768], [1.516, 5.355, -13.379], [-0.151, 7.535, -13.348], [-0.146, 3.115, -13.238], [-3.288, 7.883, -13.295], [-3.141, 3.055, -11.251], [-3.09, 4.953, -11.264], [-0.026, 3.154, -11.157], [-3.115, 8.078, -11.206], [-3.106, 9.959, -11.184], [0.037, 5.033, -11.134], [-1.566, 5.58, -10.312], [-4.64, 5.578, -10.34], [-1.574, 2.526, -10.326], [-1.577, 7.474, -10.335], [-4.672, 7.48, -10.347], [1.585, 5.611, -10.251], [-1.556, 8.062, -8.527], [-1.566, 3.096, -8.514], [1.55, 3.081, -8.525], [-1.559, 4.986, -8.513], [-4.653, 4.986, -8.529], [1.56, 4.979, -8.488], [0.011, 0.6, -7.617], [-0.004, 5.574, -7.618], [-3.109, 5.577, -7.622], [-3.109, 7.475, -7.629], [-0.005, 2.502, -7.631], [-0.006, 7.476, -7.625], [-3.107, 4.988, -5.83], [-3.108, 3.089, -5.826], [0.004, 0.013, -5.827], [-3.106, 8.061, -5.828], [-0.002, 4.986, -5.827], [-0.001, 3.088, -5.829], [-1.553, 7.475, -4.931], [-1.553, 5.576, -4.931], [1.553, 2.501, -4.931], [-4.659, 5.576, -4.931], [-1.553, 2.501, -4.931], [1.553, 5.576, -4.931], [-1.553, 4.988, -3.138], [-1.553, 3.089, -3.138], [-4.659, 4.988, -3.138], [-1.553, 8.062, -3.138], [1.553, 4.988, -3.138], [1.553, 3.089, -3.138], [-3.106, 2.501, -2.242], [0.0, 5.576, -2.242], [-3.106, 7.475, -2.242], [-3.106, 5.576, -2.242], [0.0, 2.501, -2.242], [0.0, 0.602, -2.242], [0.0, 4.988, -0.448], [0.0, 3.089, -0.448], [-3.106, 4.988, -0.448], [-3.106, 3.089, -0.448], [0.0, 0.014, -0.448], [-3.106, 8.062, -0.448], [-1.553, 2.501, 0.448], [1.553, 5.576, 0.448], [-1.553, 7.475, 0.448], [-1.553, 5.576, 0.448], [1.553, 2.501, 0.448], [-4.659, 5.576, 0.448], [1.553, 4.988, 2.242], [1.553, 3.089, 2.242], [-1.553, 4.988, 2.242], [-1.553, 3.089, 2.242], [-4.659, 4.988, 2.242], [-1.553, 8.062, 2.242], [0.0, 2.501, 3.138], [0.0, 0.602, 3.138], [-3.106, 2.501, 3.138], [0.0, 5.576, 3.138], [-3.106, 7.475, 3.138], [-3.106, 5.576, 3.138], [0.0, 0.014, 4.931], [-3.106, 8.062, 4.931], [0.0, 4.988, 4.931], [0.0, 3.089, 4.931], [-3.106, 4.988, 4.931], [-3.106, 3.089, 4.931], [1.552, 2.501, 5.832], [-4.66, 5.576, 5.827], [-1.55, 2.5, 5.828], [1.554, 5.574, 5.828], [-1.555, 7.472, 5.825], [-1.553, 5.574, 5.828], [-4.663, 4.989, 7.628], [1.554, 4.988, 7.63], [-1.557, 4.986, 7.631], [-1.556, 8.061, 7.612], [-1.544, 3.086, 7.617], [1.55, 3.089, 7.626], [0.003, 7.465, 8.489], [-3.107, 7.472, 8.512], [-3.115, 5.581, 8.518], [0.001, 5.567, 8.52], [0.002, 2.499, 8.533], [-0.0, 0.602, 8.532], [-3.092, 3.114, 10.249], [-3.119, 5.003, 10.332], [-0.005, 4.991, 10.337], [-3.106, 8.074, 10.304], [-3.117, 9.968, 10.346], [0.005, 3.091, 10.347], [-1.526, 7.5, 11.157], [-1.562, 5.621, 11.158], [-1.574, 2.491, 11.204], [1.545, 5.577, 11.218], [-4.639, 7.468, 11.24], [-4.678, 5.576, 11.248], [-1.615, 5.442, 13.237], [-4.748, 5.27, 13.351], [1.458, 5.354, 13.317], [-3.112, 2.945, 13.346], [-3.403, 7.688, 13.705], [-0.094, 2.916, 13.906], [-2.266, 4.001, 15.5], [-0.391, 6.612, 15.468], [-3.396, 9.213, 15.579], [-0.985, 1.617, 16.161], [-2.922, 6.547, 16.655], [0.256, 4.162, 16.739], [-4.399, 4.079, 16.836], [-0.502, 6.656, 18.122], [2.546, 3.942, 18.236], [-2.064, 4.169, 18.266], [0.919, 1.514, 18.002], [-4.424, 4.102, 19.668], [-1.334, 1.557, 19.595], [-2.907, 6.607, 19.71], [0.255, 4.003, 19.687], [-2.098, 4.009, 21.142], [0.959, 1.561, 21.124], [-0.545, 6.528, 21.102], [2.564, 4.097, 21.113]]}}], "notes_on_the_results": {"notes": ["the search could add or remove atoms at the chemical potentials given, as if from a reservoir, and the interface energy includes what that gained; had the two crystals been their only source, with pure elements left over, the same cells would give 2.15 J/m², or less if those elements reacted in turn"]}, "run_times": ["structure search with the learned potential PET-MAD (146 atoms): 450 s on 16 vCPUs (AMD EPYC).", "r²SCAN relaxation in our DFT code (146 atoms): 173 s on 16 vCPUs (Intel Xeon).", "r²SCAN single point in our DFT code (146 atoms): 557 s on 16 vCPUs (Intel Xeon)."]}